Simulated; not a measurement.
{"formula": "Li2HfTiRh2Ge2", "space_group": "P-4m2", "property": "refractive index and optical absorption", "method": {"name": "r²SCAN by independent particles, moved to HSE06's gap, without excitons, local fields, phonons or spin–orbit coupling", "program": "dft", "known_error": "In our tests on 54 crystals with direct gaps over 1.2 eV, it missed the refractive index measured below the gap by 3% on average, while Abbe numbers were about a quarter too high, and absorption near the edge was often only half the measured."}, "notes": ["The onsets share the error of HSE06's gap. In our tests on 13 compounds of Ru, Rh or Os without moments, to which it gave under 2.3 eV, HSE06's gap was always wider than the measured one, by 0.35 eV on average.", "Coordinates of k are in the reciprocal axes of the conventional cell.", "The remaining notes are on the crystal's structure and ground state.", "In an intermetallic compound, boride, carbide or silicide of a transition metal, the gap in r²SCAN can be too wide as well as too narrow."], "caution": "Some of these results are doubtful; see the notes after them.", "values": {"refractive_index_at_long_wavelengths": 4.0, "electronic_permittivity": 16.0, "refractive_index_at_589_nm": 5.11, "refractive_index_at_589_nm_by_polarisation": {"across c": 5.15, "along c": 5.03}, "birefringence_at_long_wavelengths": 0.012, "birefringence_at_589_nm": 0.113, "abbe_number": null, "onset_of_direct_absorption_at_1_per_μm_eV": 2.21, "onset_above_band_gap_eV": 0.35, "onset_of_direct_absorption_at_10_per_μm_eV": 2.37, "direct_absorption_at_589_nm_per_μm": 0, "efficiency_of_an_ideal_solar_cell_0.5_μm_thick_by_direct_absorption_percent": 15.0}, "structure": {"cell": {"a": 4.311, "c": 6.123}, "sites": [["Li", "2g", 0, 0.5, 0.2648], ["Hf", "1a", 0, 0, 0], ["Ti", "1c", 0.5, 0.5, 0.5], ["Rh", "2g", 0, 0.5, 0.7417], ["Ge", "1b", 0.5, 0.5, 0], ["Ge", "1d", 0, 0, 0.5]], "relaxed_in": "r²SCAN", "starting_structure": "a calculated one from the Open Quantum Materials Database"}, "ground_state": {"method": "r²SCAN", "program": "dft", "energy_above_hull_meV_per_atom": 0, "magnetic_order": "none"}, "notes_on_the_results": {"notes": ["Every transition is moved up by 0.40 eV, which makes the least direct gap 2.11 eV, as in HSE06. The band gap in HSE06 is 1.86 eV, and without phonons nothing is absorbed between the two.", "The transition across r²SCAN's least direct gap, at a point near k = (0.29, 0, 0), is forbidden or nearly so: its Kane energy 2|p|²/m is under 0.01 eV. The first transition at that point whose mean Kane energy is 1 eV or more lies 0.28 eV higher.", "The polarisations' onsets lie close together: their spread, from where one reaches 1 per μm to where all do, is 0.05 eV.", "Up to 9 eV, the mean ε₂, smoothed by 0.1 eV, has peaks of 29 at 3.0 eV and 21 at 4.8 eV.", "The mean index rises by 1.6949 from 656 to 486 nm, for an Abbe number of 2.4, which doesn't count, since the crystal absorbs at or near those wavelengths.", "Sunlight (AM1.5G) offers 18.0 mA/cm² above the band gap of 1.86 eV, of which a film 500 nm thick on a mirror, with no reflection at its front, absorbs 10.5 by direct transitions. With only the radiative loss of a perfect absorber with that gap, a film's efficiency would be 15.0%.", "Spin–orbit coupling, which is left out, narrows the least direct gap by 0.08 eV, and may move the onsets by as much. The absorption at 589 nm could then be much stronger."]}, "run_times": {"this_property": ["HSE06 single point with band energies (8 atoms, 245 k-points, bands at 6 k-points): 29 s on 16 vCPUs (Intel Xeon).", "r²SCAN single point with independent-particle optics (8 atoms, 150 k-points, 75-point k-mesh for the optics, 98 bands, k·p interpolation between the k-points): 34 s on 4 vCPUs (AMD EPYC).", "r²SCAN single point with independent-particle optics (8 atoms, 150 k-points, 1 k-point for the optics, 33 empty bands): 9 s on 4 vCPUs (AMD EPYC).", "Together these used 11 vCPU-minutes."]}}